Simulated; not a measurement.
{"series": "Ga adatoms on faces of Pd", "what_changes": "the face", "about": "These values are gathered from the members' own records, and the series may have further members that aren't given here. A pair of members is compared in the methods that have both. The methods disagree on it if two put it in opposite orders, each by more than any stated margin, and it's otherwise too close to tell if one is within that margin. Signs are counted likewise. A percentage is null where the mean size is within the margin. Agreement between methods doesn't show that they're right.", "quantities": [{"quantity": "barrier for hopping, in the easiest direction, in eV", "methods_and_checks": ["Plane-wave PAW in the DFT code. Sites and paths were searched on a learned potential that was corrected to each member's first method, and were converged in every semilocal one, while any hybrid's values are single points. A barrier for hopping is the highest saddle on the lowest route that was found from the adatom's lowest site to a copy of it, less that site's energy. On flat faces, mostly of metals, r²SCAN+rVV10's barriers have a median error of 26% against 87 measurements, which misses our mark of 20%."], "members": [{"member": "Pd(100)", "note": "Its own record lists a doubt.", "PBEsol": 0.966, "r²SCAN+rVV10": 0.938, "RPBE": 0.777}, {"member": "Pd(111)", "note": "Its own record lists a doubt.", "PBEsol": 0.168, "r²SCAN+rVV10": 0.177, "RPBE": 0.145}], "agreement": {"margin": 0.02, "all methods": {"on_each_member's_sign": {"agree": 2, "disagree": 0}, "on_each_pair's_order": {"agree": 1, "disagree": 0}}, "r²SCAN+rVV10 against PBEsol": {"on_each_member's_sign": {"agree": 2, "disagree": 0}, "on_each_pair's_order": {"agree": 1, "disagree": 0}, "mean_difference": -0.0095, "mean_absolute_difference_as_percent_of_the_mean_size": 3.3, "mean_absolute_difference_in_changes_between_members_as_percent_of_their_mean_size": 4.6}, "RPBE against PBEsol": {"on_each_member's_sign": {"agree": 2, "disagree": 0}, "on_each_pair's_order": {"agree": 1, "disagree": 0}, "mean_difference": -0.106, "mean_absolute_difference_as_percent_of_the_mean_size": 18.7, "mean_absolute_difference_in_changes_between_members_as_percent_of_their_mean_size": 20.8}}}, {"quantity": "adsorption energy, in eV", "methods_and_checks": ["Plane-wave PAW in the DFT code. Sites and paths were searched on a learned potential that was corrected to each member's first method, and were converged in every semilocal one, while any hybrid's values are single points. An adsorption energy is from the clean slab and the free atom, and is negative where the atom binds. Against 26 measured adsorption energies of metal atoms, nearly all on metals, r²SCAN+rVV10's median error is 26% (0.53 eV; always guessing the measured median gives 15%), and it binds too strongly in 21. That misses our mark of 10%."], "members": [{"member": "Pd(100)", "note": "Its own record lists a doubt.", "PBEsol": -5.065, "r²SCAN+rVV10": -4.978, "RPBE": -4.013}, {"member": "Pd(111)", "note": "Its own record lists a doubt.", "PBEsol": -4.478, "r²SCAN+rVV10": -4.371, "RPBE": -3.539}], "agreement": {"margin": 0.02, "all methods": {"on_each_member's_sign": {"agree": 2, "disagree": 0}, "on_each_pair's_order": {"agree": 1, "disagree": 0}}, "r²SCAN+rVV10 against PBEsol": {"on_each_member's_sign": {"agree": 2, "disagree": 0}, "on_each_pair's_order": {"agree": 1, "disagree": 0}, "mean_difference": 0.097, "mean_absolute_difference_as_percent_of_the_mean_size": 2.0, "mean_absolute_difference_in_changes_between_members_as_percent_of_their_mean_size": 3.4}, "RPBE against PBEsol": {"on_each_member's_sign": {"agree": 2, "disagree": 0}, "on_each_pair's_order": {"agree": 1, "disagree": 0}, "mean_difference": 0.996, "mean_absolute_difference_as_percent_of_the_mean_size": 20.9, "mean_absolute_difference_in_changes_between_members_as_percent_of_their_mean_size": 19.3}}}]}